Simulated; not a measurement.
{"material": "TiGa₃ on Si(111)", "family": "metallic compounds on silicon and germanium", "design": {"semiconductor": "Si", "face": "(111)", "contact": "TiGa3"}, "name": "TiGa₃ on Si(111)", "semiconductor": "Si", "semiconductor_face": "(111)", "contact": "TiGa3", "contact_structure": "relaxed from COD 1533859", "contact_space_group": "I4/mmm", "spin": "none, so any magnetic order is left out", "terminating_element": null, "segregated_element": null, "method": "Periodic cells of alternating semiconductor and contact, each with two interfaces and its own orientation of the contact, which takes the strain. The learned potential PET-MAD chose each cell's endings and arrangement. Our DFT code then relaxed all but the semiconductor's middle in r²SCAN (PAW, 480 eV). A barrier joins r²SCAN's Fermi level to the bulk's HSE06 band edges through the electrostatic potential in that middle, with spin–orbit coupling in the valence edge. It and the interface energy are means of the cell's two interfaces. The interface energy is against the bulk semiconductor and the strained contact, whose strain energy is the learned potential's, at the chemical potentials given, which are in the middle of any range that is left free, and against the pure element for any added atoms. That with no reservoir has each cell at the potentials that favour it least, of those that the two crystals allow. A relaxation has settled once its forces are under 0.12 eV/Å and the next step promises under 0.03 eV, or once they are under 0.35 eV/Å and two steps have gained under 0.03 eV.", "check_against_measurements": {"summary": "This method failed its comparison with measurements on such contacts. Against published barriers of 12 compound contacts on Si and Ge, half of them sputtered nitrides and most with one reading, it was 0.30 eV off (root mean square). The difference between two contacts was 0.36 eV off, which is worse than the 0.26 eV of predicting none, and had the right sign in only 7 of 18 pairs that differ by 0.2 eV or more. Three of the nitrides, including the worst miss, had an amorphous layer at the interface, which the calculation lacks, but it fails without them too. SiGe and interface energies are unchecked. So these values are this method's, and aren't known to be a real contact's.", "properties": {}}, "notes": ["every interface is clean and at 0 K; the search lets the outer 3 to 4 Å of each crystal mix, which for a reactive metal can take up most or all of the contact, as that may be only 11 Å thick", "the search is short and can miss the lowest arrangement, and the barriers have no image lowering or band bending", "the k-mesh is shifted to leave out the zone's centre, so states at a band's very edge aren't sampled; a negative barrier means that the Fermi level lies in the band, and its size is rough", "VASP supplied the band edges' small steps from the k-mesh to the true extrema, and the spin–orbit shift"], "electron_barrier_eV": 0.61, "hole_barrier_eV": 0.51, "hse06_band_gap_eV": 1.12, "interface_energy_J_per_m2": 1.07, "interface_energy_with_no_reservoir_J_per_m2": 1.33, "values_are": "means over the cells", "cells_without_a_result": 0, "barrier_standard_error_eV": 0.11, "barrier_standard_error_is": "from these cells' scatter", "chemical_potentials_against_the_elements_eV": {"Si": 0.0, "Ti": -0.8, "Ga": -0.27}, "cells": [{"contact_face": "(110)", "contact_strains_percent": [0.9, -4.3], "area_angstrom2": 89.7, "formula": "Ga65Si112Ti26", "electron_barrier_eV": 0.46, "hole_barrier_eV": 0.66, "interface_energy_J_per_m2": 1.04, "depth_of_the_deepest_atom_whose_bonding_differs_from_the_bulks_angstrom": 4.0, "k_mesh": [4, 4, 1], "largest_force_eV_per_angstrom": 0.077, "relaxation_settled": true, "thickest_mixed_layer_angstrom": 1.1, "contact_atoms": 91, "contact_atoms_over_3.6_angstrom_from_the_semiconductors": 58, "structure_from_the_learned_potential": {"lattice_angstrom": [[-1.923, 9.993, 0.0], [-7.693, -6.662, 0.0], [-2.966, -7.079, 40.223]], "species": ["Ti", "Ga", "Ga", "Ga", "Ti", "Ga", "Ti", "Ti", "Ga", "Ga", "Ga", "Ga", "Ga", "Ga", "Ga", "Ga", "Ga", "Ti", "Ti", "Ti", "Ga", "Ga", "Ti", "Si", "Si", "Ga", "Ga", "Si", "Si", "Si", "Si", "Si", "Ti", "Si", "Si", "Si", "Si", "Si", "Si", "Si", "Si", "Si", "Si", "Si", "Si", "Si", "Si", "Si", "Si", "Si", "Si", "Si", "Si", "Si", "Si", "Si", "Si", "Si", "Si", "Si", "Si", "Si", "Si", "Si", "Si", "Si", "Si", "Si", "Si", "Si", "Si", "Si", "Si", "Si", "Si", "Si", "Si", "Si", "Si", "Si", "Si", "Si", "Si", "Si", "Si", "Si", "Si", "Si", "Si", "Si", "Si", "Si", "Si", "Si", "Si", "Si", "Si", "Si", "Si", "Si", "Si", "Si", "Si", "Si", "Si", "Si", "Si", "Si", "Si", "Si", "Si", "Si", "Si", "Si", "Si", "Si", "Si", "Si", "Si", "Si", "Si", "Si", "Si", "Si", "Si", "Si", "Si", "Si", "Si", "Si", "Si", "Ti", "Si", "Si", "Si", "Si", "Si", "Ga", "Si", "Si", "Ga", "Ti", "Ga", "Ga", "Ti", "Ti", "Ti", "Ga", "Ga", "Ga", "Ga", "Ga", "Ga", "Ga", "Ga", "Ti", "Ga", "Ti", "Ti", "Ti", "Ga", "Ga", "Ga", "Ga", "Ga", "Ga", "Ga", "Ga", "Ga", "Ga", "Ga", "Ga", "Ga", "Ga", "Ga", "Ti", "Ti", "Ti", "Ti", "Ga", "Ga", "Ga", "Ga", "Ga", "Ga", "Ga", "Ga", "Ga", "Ga", "Ga", "Ga", "Ti", "Ti", "Ti", "Ti", "Ga", "Ga", "Ga", "Ga", "Ga", "Ga", "Ga", "Ga"], "cartesian_positions_angstrom": [[-2.285, 8.229, -14.8], [-8.09, 3.262, -14.634], [-7.092, -1.802, -14.604], [-3.265, 1.56, -14.544], [-1.351, 3.224, -14.683], [-4.198, 6.536, -14.469], [-6.158, 4.902, -14.538], [-5.194, -0.103, -14.516], [-1.794, 5.644, -13.414], [-7.592, 0.725, -13.348], [-3.732, 4.024, -13.367], [-6.667, -4.27, -13.339], [-5.698, 2.432, -13.258], [-0.896, 0.772, -13.279], [-4.726, -2.63, -13.221], [-2.872, -0.911, -13.168], [-2.418, 8.141, -12.31], [-7.247, -1.811, -11.938], [-8.124, 3.126, -11.939], [-3.244, 1.604, -11.822], [-6.292, 4.93, -11.601], [-5.29, -0.056, -11.591], [-4.385, 6.682, -11.349], [-1.874, 5.726, -10.926], [-7.664, 0.62, -10.655], [-3.898, 4.093, -10.765], [-6.781, -4.333, -10.717], [-1.477, 3.223, -10.617], [-0.789, 0.484, -10.664], [-5.811, 2.44, -10.616], [-4.932, -2.573, -10.575], [-2.925, -0.781, -10.425], [-2.307, 8.046, -9.811], [-3.974, 6.591, -8.462], [-5.739, -3.264, -8.318], [-5.748, 3.233, -8.316], [-3.748, -0.085, -8.255], [-7.724, 0.107, -8.293], [-1.86, 3.341, -8.274], [-0.032, 0.1, -8.257], [-3.831, 4.415, -7.53], [-7.645, 4.457, -7.531], [-7.68, -2.157, -7.497], [-5.723, 1.059, -7.475], [-3.813, -2.259, -7.413], [-1.933, 1.153, -7.421], [-2.014, 7.78, -7.402], [-7.693, -2.221, -5.104], [-1.923, 7.773, -5.104], [-5.77, 1.11, -5.104], [-7.693, 4.442, -5.104], [-1.923, 1.11, -5.104], [-3.846, 4.442, -5.104], [-3.846, -2.221, -5.104], [-5.77, -1.11, -4.318], [-7.693, 2.221, -4.318], [-3.846, 2.221, -4.318], [-5.77, 5.552, -4.318], [-7.693, -4.442, -4.318], [-1.923, 5.552, -4.318], [-1.923, -1.11, -4.318], [-5.77, -1.11, -1.963], [-7.693, 2.221, -1.963], [-3.846, 2.221, -1.963], [-5.77, 5.552, -1.963], [-7.693, -4.442, -1.963], [-1.923, 5.552, -1.963], [-1.923, -1.11, -1.963], [-3.846, 0.0, -1.178], [-5.77, 3.331, -1.178], [-1.923, 3.331, -1.178], [-3.846, 6.662, -1.178], [-5.77, -3.331, -1.178], [-7.693, 0.0, -1.178], [-1.923, 9.993, -1.178], [-3.846, 0.0, 1.178], [-5.77, 3.331, 1.178], [-1.923, 3.331, 1.178], [-3.846, 6.662, 1.178], [-5.77, -3.331, 1.178], [-7.693, 0.0, 1.178], [-1.923, 9.993, 1.178], [-1.923, 1.11, 1.963], [-3.846, 4.442, 1.963], [-7.693, -2.221, 1.963], [-1.923, 7.773, 1.963], [-3.846, -2.221, 1.963], [-5.77, 1.11, 1.963], [-7.693, 4.442, 1.963], [-1.923, 1.11, 4.318], [-3.846, 4.442, 4.318], [-7.693, -2.221, 4.318], [-1.923, 7.773, 4.318], [-3.846, -2.221, 4.318], [-5.77, 1.11, 4.318], [-7.693, 4.442, 4.318], [-7.693, -4.442, 5.104], [-1.923, 5.552, 5.104], [-5.77, -1.11, 5.104], [-7.693, 2.221, 5.104], [-1.923, -1.11, 5.104], [-3.846, 2.221, 5.104], [-5.77, 5.552, 5.104], [-5.77, 5.548, 7.446], [-5.777, -1.108, 7.445], [-1.936, -1.104, 7.452], [-3.829, 2.242, 7.457], [-7.719, -4.461, 7.468], [-7.716, 2.198, 7.477], [-1.913, 5.558, 7.498], [-5.78, -3.344, 8.17], [-3.861, 0.026, 8.197], [-5.78, 3.32, 8.219], [-3.866, 6.676, 8.241], [-1.943, 9.972, 8.285], [-7.664, -0.011, 8.319], [-1.921, 3.335, 8.323], [-5.763, -3.371, 10.491], [-3.92, 0.088, 10.528], [-5.793, 3.31, 10.571], [-3.926, 6.717, 10.596], [-1.939, 9.915, 10.661], [-7.598, -0.013, 10.708], [-1.924, 3.314, 10.726], [-3.964, -2.118, 11.325], [-1.922, 7.651, 11.372], [-3.869, 4.512, 11.404], [-7.601, -2.288, 11.416], [-7.744, 4.451, 11.404], [-1.964, 1.029, 11.452], [-5.715, 1.14, 11.695], [-5.787, 3.5, 13.078], [-4.635, -1.496, 13.543], [-6.826, -2.848, 13.632], [-1.898, 7.09, 13.661], [-2.717, 0.24, 13.678], [-3.905, 5.221, 13.722], [-0.904, 2.015, 13.788], [-8.079, 4.482, 13.828], [-7.669, 2.037, 13.957], [-3.418, 2.838, 14.541], [-5.209, 1.011, 14.542], [-4.234, 7.751, 14.626], [-7.256, -0.486, 14.649], [-6.293, 6.137, 14.804], [-1.47, 4.528, 14.921], [-2.31, 9.496, 14.983], [-5.782, 3.61, 15.898], [-4.796, -1.36, 16.174], [-6.707, -3.059, 16.229], [-2.872, 0.33, 16.241], [-1.908, 6.954, 16.319], [-3.824, 5.263, 16.316], [-0.942, 1.965, 16.362], [-7.724, 2.019, 16.416], [-4.319, 7.794, 17.502], [-5.305, 1.194, 17.383], [-7.195, -0.527, 17.528], [-8.171, 4.47, 17.607], [-3.333, 2.803, 17.533], [-6.208, 6.073, 17.469], [-1.381, 4.431, 17.588], [-2.413, 9.483, 17.612], [-0.943, 1.972, 18.972], [-4.793, -1.357, 18.836], [-1.91, 6.962, 18.951], [-5.746, 3.619, 18.803], [-6.706, -3.03, 18.907], [-2.882, 0.306, 18.901], [-7.676, 1.972, 18.994], [-3.824, 5.29, 18.931], [-3.346, 2.801, 20.214], [-7.185, -0.538, 20.223], [-4.312, 7.8, 20.21], [-8.147, 4.46, 20.272], [-2.388, 9.465, 20.283], [-6.233, 6.13, 20.184], [-1.426, 4.468, 20.29], [-5.273, 1.14, 20.159], [-2.863, 0.3, 21.57], [-6.713, -3.025, 21.569], [-3.832, 5.302, 21.583], [-7.679, 1.973, 21.641], [-0.942, 1.966, 21.619], [-4.788, -1.366, 21.512], [-1.904, 6.964, 21.616], [-5.754, 3.636, 21.53], [-5.269, 1.136, 22.828], [-1.416, 4.468, 22.981], [-6.233, 6.126, 22.877], [-2.379, 9.45, 22.984], [-4.312, 7.794, 22.915], [-8.166, 4.472, 22.957], [-3.348, 2.805, 22.903], [-7.194, -0.522, 22.944], [-4.792, -1.357, 24.173], [-0.947, 1.969, 24.284], [-5.766, 3.64, 24.224], [-1.894, 6.962, 24.304], [-2.855, 0.294, 24.239], [-6.723, -3.013, 24.236], [-3.832, 5.3, 24.241], [-7.681, 1.967, 24.331]]}, "structure_relaxed_in_r2scan": {"lattice_angstrom": [[-1.923, 9.993, 0.0], [-7.693, -6.662, 0.0], [-2.947, -7.068, 40.237]], "species": ["Ti", "Ga", "Ga", "Ga", "Ti", "Ga", "Ti", "Ti", "Ga", "Ga", "Ga", "Ga", "Ga", "Ga", "Ga", "Ga", "Ga", "Ti", "Ti", "Ti", "Ga", "Ga", "Ti", "Si", "Si", "Ga", "Ga", "Si", "Si", "Si", "Si", "Si", "Ti", "Si", "Si", "Si", "Si", "Si", "Si", "Si", "Si", "Si", "Si", "Si", "Si", "Si", "Si", "Si", "Si", "Si", "Si", "Si", "Si", "Si", "Si", "Si", "Si", "Si", "Si", "Si", "Si", "Si", "Si", "Si", "Si", "Si", "Si", "Si", "Si", "Si", "Si", "Si", "Si", "Si", "Si", "Si", "Si", "Si", "Si", "Si", "Si", "Si", "Si", "Si", "Si", "Si", "Si", "Si", "Si", "Si", "Si", "Si", "Si", "Si", "Si", "Si", "Si", "Si", "Si", "Si", "Si", "Si", "Si", "Si", "Si", "Si", "Si", "Si", "Si", "Si", "Si", "Si", "Si", "Si", "Si", "Si", "Si", "Si", "Si", "Si", "Si", "Si", "Si", "Si", "Si", "Si", "Si", "Si", "Si", "Si", "Si", "Ti", "Si", "Si", "Si", "Si", "Si", "Ga", "Si", "Si", "Ga", "Ti", "Ga", "Ga", "Ti", "Ti", "Ti", "Ga", "Ga", "Ga", "Ga", "Ga", "Ga", "Ga", "Ga", "Ti", "Ga", "Ti", "Ti", "Ti", "Ga", "Ga", "Ga", "Ga", "Ga", "Ga", "Ga", "Ga", "Ga", "Ga", "Ga", "Ga", "Ga", "Ga", "Ga", "Ti", "Ti", "Ti", "Ti", "Ga", "Ga", "Ga", "Ga", "Ga", "Ga", "Ga", "Ga", "Ga", "Ga", "Ga", "Ga", "Ti", "Ti", "Ti", "Ti", "Ga", "Ga", "Ga", "Ga", "Ga", "Ga", "Ga", "Ga"], "cartesian_positions_angstrom": [[-2.294, 8.218, -14.813], [-8.12, 3.268, -14.649], [-7.131, -1.786, -14.619], [-3.268, 1.528, -14.589], [-1.364, 3.211, -14.716], [-4.199, 6.502, -14.496], [-6.172, 4.887, -14.548], [-5.204, -0.118, -14.528], [-1.795, 5.629, -13.41], [-7.602, 0.728, -13.37], [-3.707, 3.961, -13.474], [-6.695, -4.26, -13.417], [-5.714, 2.423, -13.287], [-0.934, 0.781, -13.29], [-4.729, -2.644, -13.271], [-2.906, -0.921, -13.187], [-2.457, 8.168, -12.319], [-7.254, -1.833, -11.909], [-8.12, 3.126, -11.932], [-3.239, 1.603, -11.849], [-6.288, 4.937, -11.626], [-5.286, -0.079, -11.527], [-4.368, 6.688, -11.262], [-1.87, 5.711, -10.925], [-7.678, 0.639, -10.666], [-3.868, 4.061, -10.934], [-6.793, -4.345, -10.844], [-1.473, 3.222, -10.576], [-0.842, 0.507, -10.671], [-5.801, 2.471, -10.614], [-4.945, -2.632, -10.548], [-2.921, -0.78, -10.414], [-2.321, 8.046, -9.832], [-3.999, 6.593, -8.47], [-5.725, -3.239, -8.288], [-5.759, 3.241, -8.313], [-3.767, -0.072, -8.242], [-7.733, 0.109, -8.312], [-1.864, 3.358, -8.249], [-0.055, 0.092, -8.25], [-3.843, 4.432, -7.522], [-7.666, 4.456, -7.533], [-7.678, -2.142, -7.491], [-5.745, 1.07, -7.466], [-3.811, -2.246, -7.395], [-1.942, 1.162, -7.418], [-2.049, 7.765, -7.401], [-7.693, -2.221, -5.104], [-1.923, 7.773, -5.104], [-5.77, 1.11, -5.104], [-7.693, 4.442, -5.104], [-1.923, 1.11, -5.104], [-3.846, 4.442, -5.104], [-3.846, -2.221, -5.104], [-5.77, -1.11, -4.318], [-7.693, 2.221, -4.318], [-3.846, 2.221, -4.318], [-5.77, 5.552, -4.318], [-7.693, -4.442, -4.318], [-1.923, 5.552, -4.318], [-1.923, -1.11, -4.318], [-5.77, -1.11, -1.963], [-7.693, 2.221, -1.963], [-3.846, 2.221, -1.963], [-5.77, 5.552, -1.963], [-7.693, -4.442, -1.963], [-1.923, 5.552, -1.963], [-1.923, -1.11, -1.963], [-3.846, 0.0, -1.178], [-5.77, 3.331, -1.178], [-1.923, 3.331, -1.178], [-3.846, 6.662, -1.178], [-5.77, -3.331, -1.178], [-7.693, 0.0, -1.178], [-1.923, 9.993, -1.178], [-3.846, 0.0, 1.178], [-5.77, 3.331, 1.178], [-1.923, 3.331, 1.178], [-3.846, 6.662, 1.178], [-5.77, -3.331, 1.178], [-7.693, 0.0, 1.178], [-1.923, 9.993, 1.178], [-1.923, 1.11, 1.963], [-3.846, 4.442, 1.963], [-7.693, -2.221, 1.963], [-1.923, 7.773, 1.963], [-3.846, -2.221, 1.963], [-5.77, 1.11, 1.963], [-7.693, 4.442, 1.963], [-1.923, 1.11, 4.318], [-3.846, 4.442, 4.318], [-7.693, -2.221, 4.318], [-1.923, 7.773, 4.318], [-3.846, -2.221, 4.318], [-5.77, 1.11, 4.318], [-7.693, 4.442, 4.318], [-7.693, -4.442, 5.104], [-1.923, 5.552, 5.104], [-5.77, -1.11, 5.104], [-7.693, 2.221, 5.104], [-1.923, -1.11, 5.104], [-3.846, 2.221, 5.104], [-5.77, 5.552, 5.104], [-5.765, 5.541, 7.444], [-5.786, -1.117, 7.44], [-1.935, -1.103, 7.45], [-3.832, 2.238, 7.456], [-7.717, -4.463, 7.469], [-7.714, 2.191, 7.478], [-1.914, 5.553, 7.506], [-5.771, -3.353, 8.166], [-3.872, 0.015, 8.178], [-5.779, 3.313, 8.218], [-3.868, 6.678, 8.232], [-1.939, 9.968, 8.281], [-7.663, -0.016, 8.323], [-1.921, 3.327, 8.328], [-5.758, -3.388, 10.483], [-3.935, 0.067, 10.499], [-5.771, 3.279, 10.572], [-3.922, 6.716, 10.58], [-1.936, 9.907, 10.655], [-7.577, -0.018, 10.718], [-1.919, 3.294, 10.735], [-3.968, -2.131, 11.324], [-1.912, 7.644, 11.382], [-3.852, 4.519, 11.379], [-7.591, -2.305, 11.419], [-7.724, 4.429, 11.393], [-1.991, 0.986, 11.413], [-5.693, 1.111, 11.724], [-5.772, 3.498, 13.108], [-4.664, -1.451, 13.545], [-6.811, -2.858, 13.641], [-1.885, 7.056, 13.668], [-2.697, 0.278, 13.65], [-3.911, 5.228, 13.706], [-0.901, 2.028, 13.906], [-8.093, 4.502, 13.799], [-7.671, 2.038, 13.954], [-3.416, 2.864, 14.562], [-5.191, 1.025, 14.556], [-4.247, 7.774, 14.563], [-7.258, -0.482, 14.612], [-6.325, 6.147, 14.763], [-1.457, 4.52, 14.931], [-2.297, 9.502, 14.948], [-5.798, 3.647, 15.95], [-4.784, -1.339, 16.175], [-6.682, -3.054, 16.252], [-2.864, 0.348, 16.257], [-1.911, 6.955, 16.318], [-3.807, 5.269, 16.311], [-0.92, 1.971, 16.429], [-7.727, 2.035, 16.401], [-4.31, 7.806, 17.521], [-5.315, 1.215, 17.408], [-7.191, -0.517, 17.525], [-8.154, 4.479, 17.615], [-3.332, 2.814, 17.531], [-6.204, 6.095, 17.466], [-1.386, 4.448, 17.596], [-2.392, 9.482, 17.602], [-0.946, 1.981, 18.992], [-4.787, -1.345, 18.851], [-1.902, 6.962, 18.943], [-5.745, 3.628, 18.82], [-6.708, -3.008, 18.902], [-2.88, 0.313, 18.905], [-7.676, 1.979, 18.984], [-3.813, 5.289, 18.921], [-3.348, 2.811, 20.216], [-7.183, -0.526, 20.222], [-4.312, 7.804, 20.209], [-8.166, 4.483, 20.266], [-2.387, 9.466, 20.28], [-6.233, 6.132, 20.183], [-1.42, 4.477, 20.295], [-5.268, 1.144, 20.178], [-2.864, 0.306, 21.572], [-6.717, -3.016, 21.555], [-3.826, 5.299, 21.575], [-7.68, 1.977, 21.626], [-0.947, 1.976, 21.623], [-4.787, -1.36, 21.521], [-1.902, 6.964, 21.596], [-5.754, 3.638, 21.529], [-5.276, 1.148, 22.832], [-1.423, 4.484, 22.977], [-6.226, 6.124, 22.868], [-2.384, 9.459, 22.978], [-4.31, 7.8, 22.902], [-8.16, 4.472, 22.934], [-3.349, 2.804, 22.892], [-7.185, -0.519, 22.925], [-4.788, -1.35, 24.181], [-0.945, 1.975, 24.283], [-5.765, 3.628, 24.234], [-1.894, 6.962, 24.288], [-2.86, 0.306, 24.231], [-6.714, -3.022, 24.185], [-3.835, 5.309, 24.217], [-7.676, 1.955, 24.313]]}}, {"contact_face": "(101)", "contact_strains_percent": [0.7, -5.2], "area_angstrom2": 102.5, "formula": "Ga65Si128Ti18", "electron_barrier_eV": 0.79, "hole_barrier_eV": 0.33, "interface_energy_J_per_m2": 1.14, "k_mesh": [4, 4, 1], "largest_force_eV_per_angstrom": 0.049, "relaxation_settled": true, "thickest_mixed_layer_angstrom": 0.0, "contact_atoms": 83, "contact_atoms_over_3.6_angstrom_from_the_semiconductors": 66, "structure_from_the_learned_potential": {"lattice_angstrom": [[-1.923, 9.993, 0.0], [-9.616, -3.331, 0.0], [3.422, 5.691, 39.06]], "species": ["Ti", "Ti", "Ti", "Ti", "Ti", "Ti", "Ga", "Ga", "Ga", "Ga", "Ga", "Ga", "Ga", "Ga", "Ga", "Ga", "Ga", "Ga", "Ga", "Ga", "Si", "Si", "Si", "Si", "Si", "Si", "Si", "Si", "Si", "Si", "Si", "Si", "Si", "Si", "Si", "Si", "Si", "Si", "Si", "Si", "Si", "Si", "Si", "Si", "Si", "Si", "Si", "Si", "Si", "Si", "Si", "Si", "Si", "Si", "Si", "Si", "Si", "Si", "Si", "Si", "Si", "Si", "Si", "Si", "Si", "Si", "Si", "Si", "Si", "Si", "Si", "Si", "Si", "Si", "Si", "Si", "Si", "Si", "Si", "Si", "Si", "Si", "Si", "Si", "Si", "Si", "Si", "Si", "Si", "Si", "Si", "Si", "Si", "Si", "Si", "Si", "Si", "Si", "Si", "Si", "Si", "Si", "Si", "Si", "Si", "Si", "Si", "Si", "Si", "Si", "Si", "Si", "Si", "Si", "Si", "Si", "Si", "Si", "Si", "Si", "Si", "Si", "Si", "Si", "Si", "Si", "Si", "Si", "Si", "Si", "Si", "Si", "Si", "Si", "Si", "Si", "Si", "Si", "Si", "Si", "Si", "Si", "Si", "Si", "Si", "Si", "Si", "Si", "Ga", "Ga", "Ga", "Ga", "Ga", "Ga", "Ga", "Ga", "Ga", "Ga", "Ga", "Ga", "Ga", "Ga", "Ga", "Ti", "Ti", "Ti", "Ti", "Ti", "Ti", "Ga", "Ga", "Ga", "Ga", "Ga", "Ga", "Ga", "Ga", "Ga", "Ga", "Ga", "Ga", "Ga", "Ga", "Ga", "Ga", "Ga", "Ga", "Ti", "Ti", "Ti", "Ti", "Ti", "Ti", "Ga", "Ga", "Ga", "Ga", "Ga", "Ga", "Ga", "Ga", "Ga", "Ga", "Ga", "Ga", "Ga", "Ga", "Ga", "Ga", "Ga", "Ga"], "cartesian_positions_angstrom": [[-0.805, 3.413, -15.933], [-8.171, -2.76, -15.982], [-7.839, 4.404, -15.936], [-3.057, 6.087, -15.88], [-5.299, 8.747, -15.817], [-5.606, 1.571, -15.768], [-7.561, 6.975, -15.04], [-5.124, 4.107, -15.063], [-2.513, 1.364, -15.009], [-2.302, 8.749, -15.103], [-7.811, -0.125, -15.044], [-9.983, 3.016, -15.048], [-7.476, 2.43, -13.952], [-9.54, 5.48, -13.907], [-5.212, 6.332, -13.925], [-5.395, -0.633, -13.919], [-1.954, 4.779, -13.784], [-9.976, -0.846, -13.653], [-4.46, 1.972, -13.522], [-4.263, 8.848, -13.536], [-5.718, 5.648, -11.539], [-5.744, -1.062, -11.503], [-7.674, 2.256, -11.51], [-9.585, 5.531, -11.482], [-1.906, 5.47, -11.431], [-9.605, -1.12, -11.344], [-3.843, 2.209, -11.259], [-3.815, 8.887, -11.242], [-7.669, 6.692, -10.713], [-7.657, 0.042, -10.673], [-9.604, 3.313, -10.677], [-5.78, 3.408, -10.666], [-3.801, 6.629, -10.593], [-11.468, 6.652, -10.596], [-1.9, 3.311, -10.521], [-3.859, -0.022, -10.513], [-7.682, 6.672, -8.314], [-7.681, 0.017, -8.288], [-9.609, 3.326, -8.292], [-5.783, 3.368, -8.28], [-3.827, 6.651, -8.236], [-11.504, 6.658, -8.239], [-1.923, 3.317, -8.188], [-3.854, -0.007, -8.182], [-7.702, 4.46, -7.478], [-7.665, -2.204, -7.474], [-5.777, 1.138, -7.466], [-9.604, 1.114, -7.466], [-5.765, 7.753, -7.459], [-1.903, 7.765, -7.462], [-3.852, 4.438, -7.45], [-1.906, 1.089, -7.447], [-7.693, -2.221, -5.104], [-9.616, 1.11, -5.104], [-5.77, 7.773, -5.104], [-5.77, 1.11, -5.104], [-7.693, 4.442, -5.104], [-1.923, 7.773, -5.104], [-1.923, 1.11, -5.104], [-3.846, 4.442, -5.104], [-5.77, -1.11, -4.318], [-7.693, 2.221, -4.318], [-3.846, 8.883, -4.318], [-3.846, 2.221, -4.318], [-5.77, 5.552, -4.318], [-9.616, 5.552, -4.318], [-9.616, -1.11, -4.318], [-1.923, 5.552, -4.318], [-5.77, -1.11, -1.963], [-7.693, 2.221, -1.963], [-3.846, 8.883, -1.963], [-3.846, 2.221, -1.963], [-5.77, 5.552, -1.963], [-9.616, 5.552, -1.963], [-9.616, -1.11, -1.963], [-1.923, 5.552, -1.963], [-3.846, 0.0, -1.178], [-5.77, 3.331, -1.178], [-1.923, 9.993, -1.178], [-1.923, 3.331, -1.178], [-3.846, 6.662, -1.178], [-7.693, 6.662, -1.178], [-7.693, 0.0, -1.178], [-9.616, 3.331, -1.178], [-3.846, 0.0, 1.178], [-5.77, 3.331, 1.178], [-1.923, 9.993, 1.178], [-1.923, 3.331, 1.178], [-3.846, 6.662, 1.178], [-7.693, 6.662, 1.178], [-7.693, 0.0, 1.178], [-9.616, 3.331, 1.178], [-1.923, 1.11, 1.963], [-3.846, 4.442, 1.963], [-7.693, -2.221, 1.963], [-9.616, 1.11, 1.963], [-1.923, 7.773, 1.963], [-5.77, 7.773, 1.963], [-5.77, 1.11, 1.963], [-7.693, 4.442, 1.963], [-1.923, 1.11, 4.318], [-3.846, 4.442, 4.318], [-7.693, -2.221, 4.318], [-9.616, 1.11, 4.318], [-1.923, 7.773, 4.318], [-5.77, 7.773, 4.318], [-5.77, 1.11, 4.318], [-7.693, 4.442, 4.318], [-9.616, -1.11, 5.104], [-1.923, 5.552, 5.104], [-5.77, -1.11, 5.104], [-7.693, 2.221, 5.104], [-9.616, 5.552, 5.104], [-3.846, 8.883, 5.104], [-3.846, 2.221, 5.104], [-5.77, 5.552, 5.104], [-1.917, 5.559, 7.441], [-5.789, 5.559, 7.455], [-3.856, 2.219, 7.456], [-9.623, 5.531, 7.461], [-3.864, 8.9, 7.464], [-9.598, -1.134, 7.47], [-7.717, 2.207, 7.473], [-5.782, -1.101, 7.479], [-3.847, 6.668, 8.187], [-1.911, 3.331, 8.176], [-5.788, 3.331, 8.212], [-7.719, 6.664, 8.252], [-3.863, 0.013, 8.3], [-11.536, 6.629, 8.271], [-7.7, -0.003, 8.315], [-9.632, 3.323, 8.298], [-3.852, 6.664, 10.52], [-1.905, 3.354, 10.506], [-5.82, 3.325, 10.555], [-7.754, 6.664, 10.615], [-3.89, 0.034, 10.696], [-11.53, 6.594, 10.648], [-7.721, -0.0, 10.712], [-9.666, 3.311, 10.691], [-3.866, 4.428, 11.238], [-5.794, 7.741, 11.305], [-1.89, 1.143, 11.295], [-7.718, 4.447, 11.396], [-5.814, 1.177, 11.508], [-9.659, 1.092, 11.505], [-7.73, -2.235, 11.498], [-1.994, 7.701, 11.542], [-1.144, 1.544, 13.522], [-3.345, 4.507, 13.535], [-5.458, 7.423, 13.614], [-7.469, 4.125, 13.739], [-5.89, 1.762, 13.897], [-9.967, 0.842, 13.948], [-2.4, 7.087, 13.971], [-7.89, -2.354, 13.935], [-2.926, -0.129, 14.431], [-7.554, 0.188, 15.097], [-3.098, 2.335, 15.12], [-5.296, 5.02, 15.142], [-7.47, 7.688, 15.196], [-9.687, 3.315, 15.122], [-2.322, 9.417, 15.14], [-9.731, -1.253, 15.868], [-2.352, 4.896, 15.847], [-4.583, 7.643, 15.987], [-9.398, 5.921, 16.051], [-7.141, 3.091, 16.027], [-4.97, 0.381, 16.102], [-6.834, 5.847, 16.968], [-1.917, 7.469, 16.874], [-7.121, -1.415, 17.032], [-2.266, 0.284, 16.957], [-9.311, 1.357, 16.824], [-4.606, 3.059, 16.973], [-6.354, 8.463, 17.788], [-11.148, 6.85, 17.762], [-6.73, 1.239, 17.805], [-1.863, 2.961, 17.684], [-8.908, 4.011, 17.78], [-4.102, 5.695, 17.711], [-8.49, 6.722, 18.758], [-3.627, 8.363, 18.644], [-8.84, -0.476, 18.741], [-3.969, 1.179, 18.666], [-1.405, 5.597, 18.685], [-6.25, 3.999, 18.702], [-10.597, 4.953, 19.576], [-5.792, 6.627, 19.57], [-1.313, 1.075, 19.556], [-6.131, -0.578, 19.577], [-3.554, 3.86, 19.548], [-8.378, 2.194, 19.614], [-7.948, 4.869, 20.486], [-3.114, 6.535, 20.465], [-8.283, -2.374, 20.512], [-3.39, -0.715, 20.403], [-0.907, 3.776, 20.495], [-5.673, 2.116, 20.373], [-7.494, 7.606, 21.367], [-2.646, 9.184, 21.413], [-7.827, 0.327, 21.405], [-2.979, 2.019, 21.362], [-10.013, 3.138, 21.49], [-5.218, 4.837, 21.377], [-9.572, 5.759, 22.302], [-4.857, 7.482, 22.278], [-0.364, 1.858, 22.274], [-5.094, 0.266, 22.057], [-2.6, 4.661, 22.299], [-7.292, 2.969, 22.152]]}, "structure_relaxed_in_r2scan": {"lattice_angstrom": [[-1.923, 9.993, 0.0], [-9.616, -3.331, 0.0], [3.427, 5.698, 39.059]], "species": ["Ti", "Ti", "Ti", "Ti", "Ti", "Ti", "Ga", "Ga", "Ga", "Ga", "Ga", "Ga", "Ga", "Ga", "Ga", "Ga", "Ga", "Ga", "Ga", "Ga", "Si", "Si", "Si", "Si", "Si", "Si", "Si", "Si", "Si", "Si", "Si", "Si", "Si", "Si", "Si", "Si", "Si", "Si", "Si", "Si", "Si", "Si", "Si", "Si", "Si", "Si", "Si", "Si", "Si", "Si", "Si", "Si", "Si", "Si", "Si", "Si", "Si", "Si", "Si", "Si", "Si", "Si", "Si", "Si", "Si", "Si", "Si", "Si", "Si", "Si", "Si", "Si", "Si", "Si", "Si", "Si", "Si", "Si", "Si", "Si", "Si", "Si", "Si", "Si", "Si", "Si", "Si", "Si", "Si", "Si", "Si", "Si", "Si", "Si", "Si", "Si", "Si", "Si", "Si", "Si", "Si", "Si", "Si", "Si", "Si", "Si", "Si", "Si", "Si", "Si", "Si", "Si", "Si", "Si", "Si", "Si", "Si", "Si", "Si", "Si", "Si", "Si", "Si", "Si", "Si", "Si", "Si", "Si", "Si", "Si", "Si", "Si", "Si", "Si", "Si", "Si", "Si", "Si", "Si", "Si", "Si", "Si", "Si", "Si", "Si", "Si", "Si", "Si", "Ga", "Ga", "Ga", "Ga", "Ga", "Ga", "Ga", "Ga", "Ga", "Ga", "Ga", "Ga", "Ga", "Ga", "Ga", "Ti", "Ti", "Ti", "Ti", "Ti", "Ti", "Ga", "Ga", "Ga", "Ga", "Ga", "Ga", "Ga", "Ga", "Ga", "Ga", "Ga", "Ga", "Ga", "Ga", "Ga", "Ga", "Ga", "Ga", "Ti", "Ti", "Ti", "Ti", "Ti", "Ti", "Ga", "Ga", "Ga", "Ga", "Ga", "Ga", "Ga", "Ga", "Ga", "Ga", "Ga", "Ga", "Ga", "Ga", "Ga", "Ga", "Ga", "Ga"], "cartesian_positions_angstrom": [[-0.812, 3.404, -15.945], [-8.194, -2.777, -15.995], [-7.849, 4.39, -15.937], [-3.044, 6.068, -15.879], [-5.271, 8.743, -15.807], [-5.611, 1.561, -15.791], [-7.589, 6.961, -15.01], [-5.154, 4.106, -15.06], [-2.487, 1.388, -15.006], [-2.336, 8.764, -15.093], [-7.827, -0.132, -15.058], [-9.964, 3.048, -15.048], [-7.412, 2.401, -13.928], [-9.579, 5.552, -13.887], [-5.264, 6.323, -13.883], [-5.392, -0.657, -13.888], [-1.914, 4.833, -13.782], [-9.986, -0.758, -13.622], [-4.478, 1.899, -13.53], [-4.319, 8.837, -13.501], [-5.716, 5.65, -11.505], [-5.747, -1.071, -11.476], [-7.672, 2.251, -11.494], [-9.587, 5.532, -11.471], [-1.922, 5.47, -11.43], [-9.611, -1.116, -11.323], [-3.839, 2.199, -11.265], [-3.82, 8.888, -11.219], [-7.672, 6.686, -10.695], [-7.662, 0.036, -10.661], [-9.611, 3.307, -10.683], [-5.775, 3.403, -10.664], [-3.803, 6.634, -10.571], [-11.471, 6.654, -10.598], [-1.906, 3.315, -10.515], [-3.865, -0.024, -10.499], [-7.687, 6.67, -8.306], [-7.682, 0.012, -8.284], [-9.614, 3.319, -8.298], [-5.783, 3.369, -8.278], [-3.824, 6.65, -8.224], [-11.506, 6.657, -8.24], [-1.928, 3.316, -8.185], [-3.858, -0.007, -8.172], [-7.708, 4.454, -7.482], [-7.668, -2.207, -7.473], [-5.781, 1.139, -7.465], [-9.605, 1.11, -7.468], [-5.768, 7.75, -7.459], [-1.901, 7.765, -7.463], [-3.853, 4.438, -7.447], [-1.906, 1.089, -7.448], [-7.693, -2.221, -5.104], [-9.616, 1.11, -5.104], [-5.77, 7.773, -5.104], [-5.77, 1.11, -5.104], [-7.693, 4.442, -5.104], [-1.923, 7.773, -5.104], [-1.923, 1.11, -5.104], [-3.846, 4.442, -5.104], [-5.77, -1.11, -4.318], [-7.693, 2.221, -4.318], [-3.846, 8.883, -4.318], [-3.846, 2.221, -4.318], [-5.77, 5.552, -4.318], [-9.616, 5.552, -4.318], [-9.616, -1.11, -4.318], [-1.923, 5.552, -4.318], [-5.77, -1.11, -1.963], [-7.693, 2.221, -1.963], [-3.846, 8.883, -1.963], [-3.846, 2.221, -1.963], [-5.77, 5.552, -1.963], [-9.616, 5.552, -1.963], [-9.616, -1.11, -1.963], [-1.923, 5.552, -1.963], [-3.846, 0.0, -1.178], [-5.77, 3.331, -1.178], [-1.923, 9.993, -1.178], [-1.923, 3.331, -1.178], [-3.846, 6.662, -1.178], [-7.693, 6.662, -1.178], [-7.693, 0.0, -1.178], [-9.616, 3.331, -1.178], [-3.846, 0.0, 1.178], [-5.77, 3.331, 1.178], [-1.923, 9.993, 1.178], [-1.923, 3.331, 1.178], [-3.846, 6.662, 1.178], [-7.693, 6.662, 1.178], [-7.693, 0.0, 1.178], [-9.616, 3.331, 1.178], [-1.923, 1.11, 1.963], [-3.846, 4.442, 1.963], [-7.693, -2.221, 1.963], [-9.616, 1.11, 1.963], [-1.923, 7.773, 1.963], [-5.77, 7.773, 1.963], [-5.77, 1.11, 1.963], [-7.693, 4.442, 1.963], [-1.923, 1.11, 4.318], [-3.846, 4.442, 4.318], [-7.693, -2.221, 4.318], [-9.616, 1.11, 4.318], [-1.923, 7.773, 4.318], [-5.77, 7.773, 4.318], [-5.77, 1.11, 4.318], [-7.693, 4.442, 4.318], [-9.616, -1.11, 5.104], [-1.923, 5.552, 5.104], [-5.77, -1.11, 5.104], [-7.693, 2.221, 5.104], [-9.616, 5.552, 5.104], [-3.846, 8.883, 5.104], [-3.846, 2.221, 5.104], [-5.77, 5.552, 5.104], [-1.916, 5.562, 7.44], [-5.795, 5.559, 7.454], [-3.856, 2.218, 7.455], [-9.625, 5.532, 7.464], [-3.868, 8.902, 7.464], [-9.6, -1.129, 7.473], [-7.714, 2.209, 7.474], [-5.782, -1.102, 7.483], [-3.852, 6.668, 8.176], [-1.916, 3.336, 8.177], [-5.784, 3.332, 8.21], [-7.723, 6.664, 8.257], [-3.866, 0.016, 8.299], [-11.54, 6.63, 8.266], [-7.698, -0.001, 8.313], [-9.63, 3.323, 8.298], [-3.851, 6.665, 10.503], [-1.909, 3.359, 10.507], [-5.814, 3.32, 10.548], [-7.754, 6.66, 10.621], [-3.885, 0.032, 10.692], [-11.536, 6.603, 10.64], [-7.714, 0.002, 10.706], [-9.662, 3.312, 10.687], [-3.87, 4.436, 11.241], [-5.791, 7.742, 11.287], [-1.894, 1.151, 11.305], [-7.709, 4.439, 11.385], [-5.804, 1.174, 11.504], [-9.653, 1.091, 11.49], [-7.733, -2.235, 11.484], [-1.994, 7.71, 11.509], [-1.101, 1.548, 13.517], [-3.339, 4.577, 13.541], [-5.426, 7.407, 13.589], [-7.446, 4.018, 13.713], [-5.965, 1.709, 13.886], [-9.995, 0.792, 13.915], [-2.402, 7.121, 13.928], [-7.916, -2.321, 13.916], [-2.915, -0.108, 14.33], [-7.559, 0.149, 15.096], [-3.05, 2.317, 15.163], [-5.318, 5.008, 15.135], [-7.458, 7.689, 15.192], [-9.674, 3.306, 15.122], [-2.292, 9.432, 15.131], [-9.724, -1.252, 15.888], [-2.332, 4.893, 15.834], [-4.585, 7.644, 15.963], [-9.363, 5.928, 16.038], [-7.126, 3.104, 16.042], [-4.966, 0.391, 16.081], [-6.809, 5.864, 16.991], [-1.882, 7.481, 16.856], [-7.098, -1.395, 17.048], [-2.245, 0.296, 16.92], [-9.275, 1.371, 16.818], [-4.593, 3.08, 16.97], [-6.329, 8.489, 17.784], [-11.137, 6.851, 17.761], [-6.7, 1.263, 17.818], [-1.833, 2.983, 17.703], [-8.879, 4.039, 17.802], [-4.074, 5.706, 17.708], [-8.485, 6.732, 18.775], [-3.62, 8.358, 18.66], [-8.832, -0.478, 18.751], [-3.948, 1.172, 18.669], [-1.407, 5.596, 18.7], [-6.226, 3.998, 18.736], [-10.596, 4.958, 19.586], [-5.781, 6.64, 19.553], [-1.308, 1.074, 19.552], [-6.13, -0.581, 19.571], [-3.535, 3.858, 19.55], [-8.371, 2.19, 19.622], [-7.96, 4.871, 20.47], [-3.101, 6.538, 20.459], [-8.288, -2.367, 20.508], [-3.387, -0.711, 20.398], [-0.892, 3.785, 20.495], [-5.67, 2.104, 20.363], [-7.503, 7.589, 21.351], [-2.67, 9.171, 21.395], [-7.82, 0.313, 21.402], [-2.975, 2.014, 21.36], [-10.031, 3.111, 21.476], [-5.244, 4.816, 21.351], [-9.582, 5.746, 22.312], [-4.88, 7.463, 22.285], [-0.385, 1.843, 22.317], [-5.116, 0.25, 22.05], [-2.626, 4.638, 22.328], [-7.301, 2.959, 22.14]]}}, {"contact_face": "(101)", "contact_strains_percent": [0.7, -5.2], "area_angstrom2": 102.5, "formula": "Ga67Si128Ti18", "electron_barrier_eV": 0.8, "hole_barrier_eV": 0.32, "interface_energy_J_per_m2": 1.16, "k_mesh": [4, 4, 1], "largest_force_eV_per_angstrom": 0.107, "relaxation_settled": true, "thickest_mixed_layer_angstrom": 0.0, "contact_atoms": 85, "contact_atoms_over_3.6_angstrom_from_the_semiconductors": 67, "structure_from_the_learned_potential": {"lattice_angstrom": [[-1.923, 9.993, 0.0], [-9.616, -3.331, 0.0], [-3.772, -2.537, 39.224]], "species": ["Ti", "Ti", "Ti", "Ti", "Ti", "Ti", "Ga", "Ga", "Ga", "Ga", "Ga", "Ga", "Ga", "Ga", "Ga", "Ga", "Ga", "Ga", "Ga", "Ga", "Ga", "Si", "Si", "Si", "Si", "Si", "Si", "Si", "Si", "Si", "Si", "Si", "Si", "Si", "Si", "Si", "Si", "Si", "Si", "Si", "Si", "Si", "Si", "Si", "Si", "Si", "Si", "Si", "Si", "Si", "Si", "Si", "Si", "Si", "Si", "Si", "Si", "Si", "Si", "Si", "Si", "Si", "Si", "Si", "Si", "Si", "Si", "Si", "Si", "Si", "Si", "Si", "Si", "Si", "Si", "Si", "Si", "Si", "Si", "Si", "Si", "Si", "Si", "Si", "Si", "Si", "Si", "Si", "Si", "Si", "Si", "Si", "Si", "Si", "Si", "Si", "Si", "Si", "Si", "Si", "Si", "Si", "Si", "Si", "Si", "Si", "Si", "Si", "Si", "Si", "Si", "Si", "Si", "Si", "Si", "Si", "Si", "Si", "Si", "Si", "Si", "Si", "Si", "Si", "Si", "Si", "Si", "Si", "Si", "Si", "Si", "Si", "Si", "Si", "Si", "Si", "Si", "Si", "Si", "Si", "Si", "Si", "Si", "Si", "Si", "Si", "Si", "Si", "Si", "Ga", "Ga", "Ga", "Ga", "Ga", "Ga", "Ga", "Ga", "Ga", "Ga", "Ga", "Ga", "Ga", "Ga", "Ga", "Ga", "Ti", "Ti", "Ti", "Ti", "Ti", "Ti", "Ga", "Ga", "Ga", "Ga", "Ga", "Ga", "Ga", "Ga", "Ga", "Ga", "Ga", "Ga", "Ga", "Ga", "Ga", "Ga", "Ga", "Ga", "Ti", "Ti", "Ti", "Ti", "Ti", "Ti", "Ga", "Ga", "Ga", "Ga", "Ga", "Ga", "Ga", "Ga", "Ga", "Ga", "Ga", "Ga", "Ga", "Ga", "Ga", "Ga", "Ga", "Ga"], "cartesian_positions_angstrom": [[-8.837, 4.838, -16.129], [-9.064, -2.457, -16.035], [-1.712, 3.714, -16.05], [-6.532, 2.117, -15.995], [-4.282, -0.634, -15.866], [-3.968, 6.541, -15.863], [-4.272, 3.898, -15.138], [-7.215, -0.526, -15.179], [-9.38, 2.108, -15.209], [-1.983, 1.118, -15.103], [-6.939, 6.796, -15.163], [-1.786, 7.988, -15.096], [-6.828, 4.345, -14.429], [-4.326, 1.565, -13.977], [-2.135, 5.494, -13.947], [-4.231, 8.626, -13.925], [-9.725, 6.217, -13.9], [-9.383, -1.407, -13.752], [-5.271, -1.011, -13.563], [-7.363, 1.892, -13.618], [-5.006, 5.989, -13.529], [-3.887, 2.152, -11.553], [-1.961, 5.567, -11.506], [-3.859, 8.877, -11.476], [-9.625, 5.63, -11.508], [-9.622, -1.096, -11.406], [-5.717, 5.574, -11.288], [-7.697, 2.211, -11.311], [-5.754, -1.102, -11.262], [-1.974, 3.332, -10.724], [-9.654, 3.376, -10.714], [-0.017, 0.005, -10.633], [-5.734, 3.309, -10.617], [-7.7, 6.648, -10.593], [-3.811, 0.006, -10.562], [-3.8, 6.699, -10.546], [-7.714, -0.008, -10.542], [-1.938, 3.332, -8.32], [-9.619, 3.344, -8.312], [-1.928, 9.992, -8.263], [-5.748, 3.327, -8.252], [-7.687, 6.651, -8.235], [-3.821, 0.011, -8.217], [-3.815, 6.677, -8.206], [-7.698, -0.006, -8.203], [-9.636, 1.12, -7.484], [-7.689, 4.426, -7.471], [-3.833, 4.442, -7.462], [-1.907, 1.13, -7.458], [-5.76, 7.774, -7.456], [-7.694, -2.233, -7.455], [-5.761, 1.11, -7.454], [-1.898, 7.785, -7.45], [-7.693, -2.221, -5.104], [-9.616, 1.11, -5.104], [-5.77, 7.773, -5.104], [-5.77, 1.11, -5.104], [-7.693, 4.442, -5.104], [-1.923, 7.773, -5.104], [-1.923, 1.11, -5.104], [-3.846, 4.442, -5.104], [-5.77, -1.11, -4.318], [-7.693, 2.221, -4.318], [-3.846, 8.883, -4.318], [-3.846, 2.221, -4.318], [-5.77, 5.552, -4.318], [-9.616, 5.552, -4.318], [-9.616, -1.11, -4.318], [-1.923, 5.552, -4.318], [-5.77, -1.11, -1.963], [-7.693, 2.221, -1.963], [-3.846, 8.883, -1.963], [-3.846, 2.221, -1.963], [-5.77, 5.552, -1.963], [-9.616, 5.552, -1.963], [-9.616, -1.11, -1.963], [-1.923, 5.552, -1.963], [-3.846, 0.0, -1.178], [-5.77, 3.331, -1.178], [-1.923, 9.993, -1.178], [-1.923, 3.331, -1.178], [-3.846, 6.662, -1.178], [-7.693, 6.662, -1.178], [-7.693, 0.0, -1.178], [-9.616, 3.331, -1.178], [-3.846, 0.0, 1.178], [-5.77, 3.331, 1.178], [-1.923, 9.993, 1.178], [-1.923, 3.331, 1.178], [-3.846, 6.662, 1.178], [-7.693, 6.662, 1.178], [-7.693, 0.0, 1.178], [-9.616, 3.331, 1.178], [-1.923, 1.11, 1.963], [-3.846, 4.442, 1.963], [-7.693, -2.221, 1.963], [-9.616, 1.11, 1.963], [-1.923, 7.773, 1.963], [-5.77, 7.773, 1.963], [-5.77, 1.11, 1.963], [-7.693, 4.442, 1.963], [-1.923, 1.11, 4.318], [-3.846, 4.442, 4.318], [-7.693, -2.221, 4.318], [-9.616, 1.11, 4.318], [-1.923, 7.773, 4.318], [-5.77, 7.773, 4.318], [-5.77, 1.11, 4.318], [-7.693, 4.442, 4.318], [-9.616, -1.11, 5.104], [-1.923, 5.552, 5.104], [-5.77, -1.11, 5.104], [-7.693, 2.221, 5.104], [-9.616, 5.552, 5.104], [-3.846, 8.883, 5.104], [-3.846, 2.221, 5.104], [-5.77, 5.552, 5.104], [-5.778, 5.548, 7.456], [-7.71, 2.213, 7.459], [-3.856, 8.895, 7.463], [-9.637, 5.52, 7.461], [-5.786, -1.116, 7.459], [-9.603, -1.09, 7.465], [-3.847, 2.217, 7.463], [-1.928, 5.563, 7.47], [-9.615, -3.314, 8.225], [-7.72, 6.642, 8.205], [-5.788, 3.316, 8.214], [-3.86, 6.675, 8.248], [-1.92, 3.344, 8.243], [-3.87, -0.008, 8.253], [-7.677, 0.011, 8.292], [-9.618, 3.308, 8.318], [-9.592, -3.299, 10.577], [-7.727, 6.603, 10.544], [-5.791, 3.306, 10.555], [-1.901, 3.347, 10.601], [-3.864, 6.682, 10.614], [-3.894, 0.002, 10.619], [-7.645, 0.019, 10.68], [-9.591, 3.28, 10.724], [-3.877, 4.434, 11.291], [-1.941, 1.113, 11.308], [-1.918, 7.807, 11.357], [-5.839, 7.745, 11.346], [-7.658, -2.224, 11.417], [-7.658, 4.421, 11.468], [-9.593, 1.033, 11.54], [-5.728, 1.159, 11.553], [-6.658, 7.239, 13.553], [-4.396, 4.267, 13.596], [-2.274, 1.259, 13.64], [-2.06, 8.257, 13.68], [-7.617, -1.94, 13.826], [-9.348, 0.526, 13.952], [-7.29, 4.625, 13.89], [-5.27, 1.595, 14.0], [-4.681, 8.768, 14.399], [-2.415, 5.792, 14.47], [-7.627, 2.145, 15.142], [-9.602, 4.711, 15.224], [-2.47, 3.39, 15.251], [-5.386, -0.804, 15.179], [-0.27, 0.76, 15.228], [-4.902, 6.293, 15.298], [-7.603, 6.484, 15.946], [-5.391, 3.645, 15.933], [-3.131, 0.894, 16.043], [-7.967, -0.698, 16.082], [-2.714, 8.055, 16.159], [-10.108, 1.985, 16.227], [-3.128, 5.448, 17.078], [-7.972, 3.821, 17.037], [-0.868, 2.67, 17.076], [-5.808, 1.076, 16.908], [-10.175, 6.573, 16.999], [-5.429, 8.272, 16.977], [-3.599, 2.81, 17.779], [-8.35, 1.158, 17.91], [-1.294, 0.056, 17.817], [-6.163, -1.621, 17.785], [-10.579, 3.943, 17.905], [-5.88, 5.552, 17.773], [-1.437, 4.534, 18.809], [-6.283, 2.907, 18.772], [-8.796, -1.569, 18.826], [-4.065, 0.144, 18.684], [-8.525, 5.708, 18.807], [-3.721, 7.343, 18.74], [-8.936, 3.014, 19.709], [-4.163, 4.654, 19.587], [-6.684, 0.21, 19.673], [-1.896, 1.871, 19.631], [-6.397, 7.438, 19.584], [-11.177, 5.784, 19.685], [-2.015, 6.435, 20.518], [-6.84, 4.788, 20.533], [-9.342, 0.3, 20.578], [-4.577, 1.967, 20.462], [-7.097, -2.465, 20.612], [-2.355, -0.77, 20.451], [-2.452, 3.722, 21.401], [-7.236, 2.112, 21.488], [-9.822, -2.372, 21.506], [-4.986, -0.74, 21.446], [-9.492, 4.885, 21.554], [-4.74, 6.486, 21.383], [-9.92, 2.208, 22.252], [-5.116, 3.829, 22.208], [-7.628, -0.586, 22.37], [-2.918, 1.084, 22.222], [-7.309, 6.61, 22.439], [-2.631, 8.311, 22.214]]}, "structure_relaxed_in_r2scan": {"lattice_angstrom": [[-1.923, 9.993, 0.0], [-9.616, -3.331, 0.0], [-3.779, -2.577, 39.238]], "species": ["Ti", "Ti", "Ti", "Ti", "Ti", "Ti", "Ga", "Ga", "Ga", "Ga", "Ga", "Ga", "Ga", "Ga", "Ga", "Ga", "Ga", "Ga", "Ga", "Ga", "Ga", "Si", "Si", "Si", "Si", "Si", "Si", "Si", "Si", "Si", "Si", "Si", "Si", "Si", "Si", "Si", "Si", "Si", "Si", "Si", "Si", "Si", "Si", "Si", "Si", "Si", "Si", "Si", "Si", "Si", "Si", "Si", "Si", "Si", "Si", "Si", "Si", "Si", "Si", "Si", "Si", "Si", "Si", "Si", "Si", "Si", "Si", "Si", "Si", "Si", "Si", "Si", "Si", "Si", "Si", "Si", "Si", "Si", "Si", "Si", "Si", "Si", "Si", "Si", "Si", "Si", "Si", "Si", "Si", "Si", "Si", "Si", "Si", "Si", "Si", "Si", "Si", "Si", "Si", "Si", "Si", "Si", "Si", "Si", "Si", "Si", "Si", "Si", "Si", "Si", "Si", "Si", "Si", "Si", "Si", "Si", "Si", "Si", "Si", "Si", "Si", "Si", "Si", "Si", "Si", "Si", "Si", "Si", "Si", "Si", "Si", "Si", "Si", "Si", "Si", "Si", "Si", "Si", "Si", "Si", "Si", "Si", "Si", "Si", "Si", "Si", "Si", "Si", "Si", "Ga", "Ga", "Ga", "Ga", "Ga", "Ga", "Ga", "Ga", "Ga", "Ga", "Ga", "Ga", "Ga", "Ga", "Ga", "Ga", "Ti", "Ti", "Ti", "Ti", "Ti", "Ti", "Ga", "Ga", "Ga", "Ga", "Ga", "Ga", "Ga", "Ga", "Ga", "Ga", "Ga", "Ga", "Ga", "Ga", "Ga", "Ga", "Ga", "Ga", "Ti", "Ti", "Ti", "Ti", "Ti", "Ti", "Ga", "Ga", "Ga", "Ga", "Ga", "Ga", "Ga", "Ga", "Ga", "Ga", "Ga", "Ga", "Ga", "Ga", "Ga", "Ga", "Ga", "Ga"], "cartesian_positions_angstrom": [[-8.842, 4.879, -16.122], [-9.046, -2.434, -16.039], [-1.685, 3.746, -16.041], [-6.555, 2.164, -15.986], [-4.268, -0.6, -15.852], [-3.963, 6.564, -15.892], [-4.248, 3.936, -15.12], [-7.254, -0.493, -15.143], [-9.376, 2.159, -15.214], [-1.967, 1.143, -15.104], [-6.916, 6.81, -15.175], [-1.784, 7.937, -15.085], [-6.839, 4.37, -14.359], [-4.316, 1.588, -13.947], [-2.158, 5.513, -13.919], [-4.276, 8.56, -13.894], [-9.777, 6.145, -13.884], [-9.316, -1.52, -13.704], [-5.288, -0.978, -13.564], [-7.31, 1.842, -13.594], [-5.008, 5.992, -13.528], [-3.894, 2.151, -11.522], [-1.976, 5.564, -11.485], [-3.866, 8.874, -11.462], [-9.632, 5.623, -11.498], [-9.613, -1.102, -11.385], [-5.728, 5.576, -11.286], [-7.709, 2.207, -11.299], [-5.769, -1.103, -11.258], [-1.974, 3.323, -10.725], [-9.665, 3.373, -10.712], [-0.022, -0.0, -10.62], [-5.743, 3.311, -10.616], [-7.708, 6.648, -10.596], [-3.82, -0.001, -10.561], [-3.813, 6.697, -10.532], [-7.714, -0.009, -10.53], [-1.938, 3.325, -8.322], [-9.623, 3.342, -8.315], [-1.936, 9.985, -8.257], [-5.752, 3.33, -8.252], [-7.691, 6.647, -8.239], [-3.826, 0.003, -8.216], [-3.817, 6.674, -8.197], [-7.698, -0.008, -8.197], [-9.638, 1.119, -7.488], [-7.693, 4.424, -7.475], [-3.832, 4.437, -7.464], [-1.913, 1.125, -7.46], [-5.764, 7.767, -7.457], [-7.698, -2.238, -7.458], [-5.761, 1.11, -7.457], [-1.898, 7.78, -7.449], [-7.693, -2.221, -5.104], [-9.616, 1.11, -5.104], [-5.77, 7.773, -5.104], [-5.77, 1.11, -5.104], [-7.693, 4.442, -5.104], [-1.923, 7.773, -5.104], [-1.923, 1.11, -5.104], [-3.846, 4.442, -5.104], [-5.77, -1.11, -4.318], [-7.693, 2.221, -4.318], [-3.846, 8.883, -4.318], [-3.846, 2.221, -4.318], [-5.77, 5.552, -4.318], [-9.616, 5.552, -4.318], [-9.616, -1.11, -4.318], [-1.923, 5.552, -4.318], [-5.77, -1.11, -1.963], [-7.693, 2.221, -1.963], [-3.846, 8.883, -1.963], [-3.846, 2.221, -1.963], [-5.77, 5.552, -1.963], [-9.616, 5.552, -1.963], [-9.616, -1.11, -1.963], [-1.923, 5.552, -1.963], [-3.846, 0.0, -1.178], [-5.77, 3.331, -1.178], [-1.923, 9.993, -1.178], [-1.923, 3.331, -1.178], [-3.846, 6.662, -1.178], [-7.693, 6.662, -1.178], [-7.693, 0.0, -1.178], [-9.616, 3.331, -1.178], [-3.846, 0.0, 1.178], [-5.77, 3.331, 1.178], [-1.923, 9.993, 1.178], [-1.923, 3.331, 1.178], [-3.846, 6.662, 1.178], [-7.693, 6.662, 1.178], [-7.693, 0.0, 1.178], [-9.616, 3.331, 1.178], [-1.923, 1.11, 1.963], [-3.846, 4.442, 1.963], [-7.693, -2.221, 1.963], [-9.616, 1.11, 1.963], [-1.923, 7.773, 1.963], [-5.77, 7.773, 1.963], [-5.77, 1.11, 1.963], [-7.693, 4.442, 1.963], [-1.923, 1.11, 4.318], [-3.846, 4.442, 4.318], [-7.693, -2.221, 4.318], [-9.616, 1.11, 4.318], [-1.923, 7.773, 4.318], [-5.77, 7.773, 4.318], [-5.77, 1.11, 4.318], [-7.693, 4.442, 4.318], [-9.616, -1.11, 5.104], [-1.923, 5.552, 5.104], [-5.77, -1.11, 5.104], [-7.693, 2.221, 5.104], [-9.616, 5.552, 5.104], [-3.846, 8.883, 5.104], [-3.846, 2.221, 5.104], [-5.77, 5.552, 5.104], [-5.774, 5.553, 7.457], [-7.711, 2.218, 7.455], [-3.855, 8.894, 7.466], [-9.639, 5.52, 7.456], [-5.781, -1.112, 7.455], [-9.599, -1.088, 7.466], [-3.844, 2.218, 7.464], [-1.925, 5.562, 7.474], [-9.614, -3.313, 8.224], [-7.726, 6.645, 8.189], [-5.786, 3.319, 8.204], [-3.854, 6.676, 8.255], [-1.915, 3.342, 8.251], [-3.866, -0.006, 8.254], [-7.671, 0.019, 8.281], [-9.616, 3.312, 8.317], [-9.58, -3.305, 10.573], [-7.728, 6.614, 10.521], [-5.779, 3.311, 10.538], [-1.889, 3.338, 10.612], [-3.856, 6.675, 10.621], [-3.88, -0.0, 10.618], [-7.64, 0.026, 10.659], [-9.577, 3.286, 10.717], [-3.864, 4.424, 11.292], [-1.918, 1.099, 11.312], [-1.904, 7.802, 11.353], [-5.842, 7.738, 11.322], [-7.657, -2.214, 11.4], [-7.642, 4.436, 11.437], [-9.583, 1.045, 11.534], [-5.72, 1.163, 11.522], [-6.61, 7.254, 13.555], [-4.383, 4.261, 13.601], [-2.265, 1.243, 13.652], [-2.06, 8.276, 13.68], [-7.71, -1.759, 13.769], [-9.279, 0.634, 13.946], [-7.342, 4.739, 13.851], [-5.235, 1.661, 13.952], [-4.69, 8.751, 14.394], [-2.372, 5.782, 14.349], [-7.602, 2.231, 15.123], [-9.586, 4.671, 15.248], [-2.455, 3.404, 15.251], [-5.446, -0.837, 15.157], [-0.229, 0.711, 15.219], [-4.896, 6.266, 15.278], [-7.602, 6.467, 15.97], [-5.409, 3.632, 15.946], [-3.125, 0.903, 16.047], [-7.998, -0.702, 16.071], [-2.695, 8.047, 16.177], [-10.088, 1.973, 16.228], [-3.139, 5.429, 17.026], [-7.996, 3.786, 17.09], [-0.89, 2.638, 17.083], [-5.835, 1.041, 16.878], [-10.192, 6.526, 17.036], [-5.447, 8.26, 16.959], [-3.612, 2.807, 17.785], [-8.361, 1.129, 17.936], [-1.321, 0.032, 17.843], [-6.203, -1.633, 17.802], [-10.607, 3.897, 17.944], [-5.881, 5.538, 17.779], [-1.454, 4.531, 18.817], [-6.286, 2.89, 18.782], [-8.809, -1.57, 18.878], [-4.074, 0.132, 18.688], [-8.522, 5.703, 18.846], [-3.725, 7.332, 18.748], [-8.933, 2.996, 19.724], [-4.17, 4.651, 19.592], [-6.688, 0.198, 19.704], [-1.906, 1.867, 19.651], [-6.399, 7.432, 19.579], [-11.172, 5.777, 19.702], [-2.012, 6.418, 20.515], [-6.828, 4.773, 20.533], [-9.347, 0.299, 20.579], [-4.57, 1.95, 20.448], [-7.091, -2.47, 20.624], [-2.344, -0.779, 20.428], [-2.451, 3.74, 21.4], [-7.229, 2.099, 21.498], [-9.819, -2.37, 21.531], [-4.958, -0.737, 21.444], [-9.474, 4.899, 21.554], [-4.722, 6.502, 21.366], [-9.904, 2.224, 22.294], [-5.098, 3.841, 22.185], [-7.614, -0.586, 22.407], [-2.898, 1.093, 22.221], [-7.276, 6.598, 22.492], [-2.616, 8.326, 22.233]]}}, {"contact_face": "(103)", "contact_strains_percent": [2.3, -6.6], "area_angstrom2": 102.5, "formula": "Ga64Si120Ti25", "electron_barrier_eV": 0.4, "hole_barrier_eV": 0.72, "interface_energy_J_per_m2": 0.94, "rough_electron_barriers_at_the_semiconductors_upper_and_lower_faces_from_the_field_in_its_middle_eV": [0.5, 0.3], "depth_of_the_deepest_atom_whose_bonding_differs_from_the_bulks_angstrom": 3.9, "k_mesh": [4, 2, 1], "largest_force_eV_per_angstrom": 0.102, "relaxation_settled": true, "thickest_mixed_layer_angstrom": 0.6, "contact_atoms": 89, "contact_atoms_over_3.6_angstrom_from_the_semiconductors": 57, "structure_from_the_learned_potential": {"lattice_angstrom": [[7.693, 0.0, 0.0], [0.0, 13.324, 0.0], [-2.898, -4.162, 37.042]], "species": ["Ti", "Ti", "Ti", "Ti", "Ga", "Ga", "Ga", "Ga", "Ga", "Ga", "Ga", "Ga", "Ga", "Ga", "Ga", "Ga", "Ti", "Ti", "Ti", "Ti", "Ga", "Ga", "Ga", "Ga", "Si", "Si", "Si", "Si", "Si", "Si", "Si", "Si", "Ti", "Ti", "Si", "Si", "Si", "Si", "Si", "Si", "Si", "Si", "Si", "Si", "Si", "Si", "Si", "Si", "Si", "Si", "Si", "Si", "Si", "Si", "Si", "Si", "Si", "Si", "Si", "Si", "Si", "Si", "Si", "Si", "Si", "Si", "Si", "Si", "Si", "Si", "Si", "Si", "Si", "Si", "Si", "Si", "Si", "Si", "Si", "Si", "Si", "Si", "Si", "Si", "Si", "Si", "Si", "Si", "Si", "Si", "Si", "Si", "Si", "Si", "Si", "Si", "Si", "Si", "Si", "Si", "Si", "Si", "Si", "Si", "Si", "Si", "Si", "Si", "Si", "Si", "Si", "Si", "Si", "Si", "Si", "Si", "Si", "Si", "Si", "Si", "Si", "Si", "Si", "Si", "Si", "Si", "Si", "Si", "Si", "Si", "Si", "Si", "Si", "Si", "Si", "Si", "Si", "Si", "Si", "Si", "Si", "Si", "Si", "Si", "Si", "Si", "Ti", "Ti", "Ga", "Ga", "Ga", "Ga", "Ga", "Ga", "Ga", "Ga", "Ti", "Ga", "Ga", "Ga", "Ga", "Ti", "Ti", "Ti", "Ti", "Ga", "Ga", "Ga", "Ga", "Ga", "Ga", "Ga", "Ga", "Ga", "Ga", "Ga", "Ga", "Ti", "Ti", "Ti", "Ti", "Ga", "Ga", "Ga", "Ga", "Ga", "Ga", "Ga", "Ga", "Ga", "Ga", "Ga", "Ga", "Ti", "Ti", "Ti", "Ti", "Ga", "Ga", "Ga", "Ga", "Ga", "Ga", "Ga", "Ga", "Ga", "Ga", "Ga", "Ga"], "cartesian_positions_angstrom": [[6.773, 2.25, -14.413], [0.933, 8.911, -14.433], [2.898, 2.238, -14.406], [4.805, 8.902, -14.421], [6.766, 12.955, -13.817], [0.941, 6.297, -13.826], [4.757, 6.292, -13.787], [2.947, 12.948, -13.781], [0.972, 3.684, -13.284], [6.737, 10.337, -13.283], [4.804, 3.636, -13.266], [2.904, 10.294, -13.265], [4.896, 1.004, -12.747], [2.812, 7.667, -12.756], [1.028, 0.96, -12.69], [6.682, 7.623, -12.706], [6.657, 5.051, -12.019], [1.045, 11.709, -12.015], [4.844, 11.728, -12.022], [2.864, 5.068, -12.024], [6.91, 2.377, -11.445], [0.794, 9.037, -11.449], [2.99, 2.314, -11.426], [4.717, 8.973, -11.426], [0.653, 6.338, -10.704], [7.048, 13.003, -10.704], [2.999, 12.989, -10.642], [4.709, 6.335, -10.644], [4.97, 3.694, -10.531], [2.74, 10.354, -10.534], [1.136, 3.822, -10.526], [6.575, 10.483, -10.526], [5.08, 1.043, -10.015], [2.621, 7.705, -10.02], [0.211, 6.617, -8.346], [7.491, 13.278, -8.346], [1.754, 3.342, -8.277], [5.95, 10.003, -8.277], [5.61, 3.319, -8.248], [2.096, 9.979, -8.25], [3.557, 13.226, -8.243], [4.147, 6.565, -8.245], [1.707, 1.12, -7.491], [5.994, 7.781, -7.488], [0.113, 11.097, -7.454], [7.591, 4.436, -7.455], [5.573, 1.053, -7.455], [2.129, 7.714, -7.457], [3.984, 11.066, -7.437], [3.72, 4.406, -7.438], [5.77, 7.773, -5.104], [1.923, 7.773, -5.104], [0.0, 11.104, -5.104], [5.77, 1.11, -5.104], [3.846, 11.104, -5.104], [1.923, 1.11, -5.104], [0.0, 4.442, -5.104], [3.846, 4.442, -5.104], [0.0, 8.883, -4.318], [3.846, 8.883, -4.318], [1.923, 12.214, -4.318], [0.0, 2.221, -4.318], [5.77, 12.214, -4.318], [3.846, 2.221, -4.318], [1.923, 5.552, -4.318], [5.77, 5.552, -4.318], [0.0, 8.883, -1.963], [3.846, 8.883, -1.963], [1.923, 12.214, -1.963], [0.0, 2.221, -1.963], [5.77, 12.214, -1.963], [3.846, 2.221, -1.963], [1.923, 5.552, -1.963], [5.77, 5.552, -1.963], [1.923, 9.993, -1.178], [5.77, 9.993, -1.178], [3.846, 13.324, -1.178], [1.923, 3.331, -1.178], [0.0, 0.0, -1.178], [5.77, 3.331, -1.178], [3.846, 6.662, -1.178], [0.0, 6.662, -1.178], [1.923, 9.993, 1.178], [5.77, 9.993, 1.178], [3.846, 13.324, 1.178], [1.923, 3.331, 1.178], [7.693, 13.324, 1.178], [5.77, 3.331, 1.178], [3.846, 6.662, 1.178], [7.693, 6.662, 1.178], [3.846, 11.104, 1.963], [0.0, 11.104, 1.963], [5.77, 1.11, 1.963], [3.846, 4.442, 1.963], [1.923, 1.11, 1.963], [0.0, 4.442, 1.963], [5.77, 7.773, 1.963], [1.923, 7.773, 1.963], [3.846, 11.104, 4.318], [7.693, 11.104, 4.318], [5.77, 1.11, 4.318], [3.846, 4.442, 4.318], [1.923, 1.11, 4.318], [7.693, 4.442, 4.318], [5.77, 7.773, 4.318], [1.923, 7.773, 4.318], [5.77, 12.214, 5.104], [1.923, 12.214, 5.104], [0.0, 2.221, 5.104], [5.77, 5.552, 5.104], [3.846, 2.221, 5.104], [1.923, 5.552, 5.104], [0.0, 8.883, 5.104], [3.846, 8.883, 5.104], [3.839, 2.199, 7.427], [-0.007, 2.196, 7.429], [5.759, 5.563, 7.457], [1.923, 5.564, 7.457], [-0.005, 8.901, 7.473], [3.841, 8.899, 7.48], [1.919, 12.206, 7.496], [5.764, 12.204, 7.496], [5.762, 3.31, 8.138], [1.916, 3.311, 8.137], [7.686, 6.676, 8.236], [3.841, 6.68, 8.277], [3.842, 13.33, 8.289], [7.687, 13.324, 8.294], [1.917, 9.994, 8.309], [5.765, 9.992, 8.309], [5.759, 3.297, 10.449], [1.907, 3.298, 10.449], [7.68, 6.704, 10.591], [3.834, 6.69, 10.661], [3.833, 0.0, 10.672], [7.679, 13.313, 10.682], [1.909, 10.017, 10.694], [5.757, 10.018, 10.694], [7.678, 4.43, 11.147], [3.832, 4.408, 11.163], [1.902, 7.768, 11.48], [5.764, 7.769, 11.481], [3.833, 11.117, 11.524], [7.679, 11.103, 11.548], [1.91, 1.187, 11.539], [5.757, 1.187, 11.54], [-0.008, 0.35, 13.295], [3.838, 0.318, 13.299], [3.833, 3.604, 13.35], [7.68, 3.689, 13.355], [6.426, 7.973, 13.822], [1.254, 7.971, 13.826], [3.837, 10.745, 13.943], [7.684, 10.636, 13.985], [1.911, 1.898, 14.296], [5.767, 1.899, 14.295], [3.841, 8.066, 14.669], [5.776, 12.304, 14.813], [1.898, 12.304, 14.815], [-0.006, 5.673, 14.999], [3.841, 5.521, 15.021], [1.978, 9.767, 15.791], [5.705, 9.767, 15.79], [-0.008, 3.039, 15.748], [3.839, 3.011, 15.766], [-0.007, 0.397, 16.121], [3.842, 0.429, 16.142], [5.807, 7.094, 16.275], [1.878, 7.092, 16.274], [5.764, 4.475, 16.726], [-0.005, 11.159, 16.761], [1.917, 4.474, 16.727], [3.841, 11.279, 16.763], [3.842, 8.528, 17.406], [5.77, 1.766, 17.338], [7.688, 8.515, 17.395], [1.908, 1.765, 17.336], [5.785, 12.507, 17.99], [-0.005, 5.855, 17.918], [1.894, 12.508, 17.992], [3.841, 5.85, 17.933], [5.765, 9.901, 18.6], [7.685, 3.227, 18.539], [1.919, 9.902, 18.597], [3.838, 3.215, 18.553], [5.777, 7.242, 19.116], [-0.009, 0.609, 19.088], [1.916, 7.244, 19.114], [3.837, 0.597, 19.095], [3.845, 11.255, 19.718], [5.754, 4.569, 19.655], [7.686, 11.254, 19.72], [1.92, 4.571, 19.655], [5.755, 1.958, 20.294], [0.002, 8.619, 20.317], [1.908, 1.959, 20.294], [3.85, 8.615, 20.296], [5.753, 12.667, 20.897], [7.688, 5.999, 20.877], [1.916, 12.67, 20.904], [3.846, 5.995, 20.868], [5.779, 10.007, 21.472], [-0.02, 3.368, 21.435], [1.937, 10.027, 21.452], [3.823, 3.348, 21.456], [3.818, 0.714, 22.04], [5.784, 7.368, 22.041], [7.674, 0.704, 22.013], [1.93, 7.361, 22.018]]}, "structure_relaxed_in_r2scan": {"lattice_angstrom": [[7.693, 0.0, 0.0], [0.0, 13.324, 0.0], [-2.895, -4.203, 37.081]], "species": ["Ti", "Ti", "Ti", "Ti", "Ga", "Ga", "Ga", "Ga", "Ga", "Ga", "Ga", "Ga", "Ga", "Ga", "Ga", "Ga", "Ti", "Ti", "Ti", "Ti", "Ga", "Ga", "Ga", "Ga", "Si", "Si", "Si", "Si", "Si", "Si", "Si", "Si", "Ti", "Ti", "Si", "Si", "Si", "Si", "Si", "Si", "Si", "Si", "Si", "Si", "Si", "Si", "Si", "Si", "Si", "Si", "Si", "Si", "Si", "Si", "Si", "Si", "Si", "Si", "Si", "Si", "Si", "Si", "Si", "Si", "Si", "Si", "Si", "Si", "Si", "Si", "Si", "Si", "Si", "Si", "Si", "Si", "Si", "Si", "Si", "Si", "Si", "Si", "Si", "Si", "Si", "Si", "Si", "Si", "Si", "Si", "Si", "Si", "Si", "Si", "Si", "Si", "Si", "Si", "Si", "Si", "Si", "Si", "Si", "Si", "Si", "Si", "Si", "Si", "Si", "Si", "Si", "Si", "Si", "Si", "Si", "Si", "Si", "Si", "Si", "Si", "Si", "Si", "Si", "Si", "Si", "Si", "Si", "Si", "Si", "Si", "Si", "Si", "Si", "Si", "Si", "Si", "Si", "Si", "Si", "Si", "Si", "Si", "Si", "Si", "Si", "Si", "Ti", "Ti", "Ga", "Ga", "Ga", "Ga", "Ga", "Ga", "Ga", "Ga", "Ti", "Ga", "Ga", "Ga", "Ga", "Ti", "Ti", "Ti", "Ti", "Ga", "Ga", "Ga", "Ga", "Ga", "Ga", "Ga", "Ga", "Ga", "Ga", "Ga", "Ga", "Ti", "Ti", "Ti", "Ti", "Ga", "Ga", "Ga", "Ga", "Ga", "Ga", "Ga", "Ga", "Ga", "Ga", "Ga", "Ga", "Ti", "Ti", "Ti", "Ti", "Ga", "Ga", "Ga", "Ga", "Ga", "Ga", "Ga", "Ga", "Ga", "Ga", "Ga", "Ga"], "cartesian_positions_angstrom": [[6.771, 2.25, -14.434], [0.929, 8.912, -14.446], [2.901, 2.242, -14.414], [4.801, 8.906, -14.43], [6.77, 12.945, -13.855], [0.934, 6.284, -13.863], [4.773, 6.285, -13.818], [2.927, 12.944, -13.807], [0.979, 3.679, -13.304], [6.722, 10.336, -13.3], [4.809, 3.656, -13.288], [2.893, 10.312, -13.283], [4.886, 1.004, -12.812], [2.814, 7.663, -12.825], [0.999, 0.953, -12.725], [6.703, 7.614, -12.731], [6.687, 5.035, -12.026], [1.015, 11.698, -12.023], [4.841, 11.755, -11.98], [2.865, 5.093, -11.984], [6.886, 2.367, -11.468], [0.818, 9.026, -11.466], [2.981, 2.309, -11.45], [4.72, 8.968, -11.447], [0.674, 6.325, -10.676], [7.028, 12.989, -10.673], [2.951, 12.978, -10.639], [4.754, 6.319, -10.644], [4.947, 3.723, -10.564], [2.759, 10.385, -10.565], [1.105, 3.809, -10.543], [6.6, 10.47, -10.544], [5.026, 1.033, -10.074], [2.676, 7.694, -10.079], [0.2, 6.602, -8.337], [7.502, 13.263, -8.335], [1.742, 3.34, -8.29], [5.959, 10.0, -8.292], [5.588, 3.296, -8.278], [2.113, 9.956, -8.28], [3.55, 13.206, -8.237], [4.15, 6.546, -8.239], [1.709, 1.117, -7.486], [5.992, 7.778, -7.486], [0.129, 11.082, -7.45], [7.571, 4.422, -7.45], [5.577, 1.033, -7.451], [2.124, 7.694, -7.451], [3.982, 11.051, -7.437], [3.718, 4.391, -7.438], [5.77, 7.773, -5.104], [1.923, 7.773, -5.104], [0.0, 11.104, -5.104], [5.77, 1.11, -5.104], [3.846, 11.104, -5.104], [1.923, 1.11, -5.104], [0.0, 4.442, -5.104], [3.846, 4.442, -5.104], [0.0, 8.883, -4.318], [3.846, 8.883, -4.318], [1.923, 12.214, -4.318], [0.0, 2.221, -4.318], [5.77, 12.214, -4.318], [3.846, 2.221, -4.318], [1.923, 5.552, -4.318], [5.77, 5.552, -4.318], [0.0, 8.883, -1.963], [3.846, 8.883, -1.963], [1.923, 12.214, -1.963], [0.0, 2.221, -1.963], [5.77, 12.214, -1.963], [3.846, 2.221, -1.963], [1.923, 5.552, -1.963], [5.77, 5.552, -1.963], [1.923, 9.993, -1.178], [5.77, 9.993, -1.178], [3.846, 13.324, -1.178], [1.923, 3.331, -1.178], [0.0, 0.0, -1.178], [5.77, 3.331, -1.178], [3.846, 6.662, -1.178], [0.0, 6.662, -1.178], [1.923, 9.993, 1.178], [5.77, 9.993, 1.178], [3.846, 13.324, 1.178], [1.923, 3.331, 1.178], [7.693, 13.324, 1.178], [5.77, 3.331, 1.178], [3.846, 6.662, 1.178], [7.693, 6.662, 1.178], [3.846, 11.104, 1.963], [0.0, 11.104, 1.963], [5.77, 1.11, 1.963], [3.846, 4.442, 1.963], [1.923, 1.11, 1.963], [0.0, 4.442, 1.963], [5.77, 7.773, 1.963], [1.923, 7.773, 1.963], [3.846, 11.104, 4.318], [7.693, 11.104, 4.318], [5.77, 1.11, 4.318], [3.846, 4.442, 4.318], [1.923, 1.11, 4.318], [7.693, 4.442, 4.318], [5.77, 7.773, 4.318], [1.923, 7.773, 4.318], [5.77, 12.214, 5.104], [1.923, 12.214, 5.104], [0.0, 2.221, 5.104], [5.77, 5.552, 5.104], [3.846, 2.221, 5.104], [1.923, 5.552, 5.104], [0.0, 8.883, 5.104], [3.846, 8.883, 5.104], [3.841, 2.206, 7.428], [-0.005, 2.206, 7.429], [5.756, 5.571, 7.456], [1.928, 5.571, 7.456], [-0.004, 8.904, 7.474], [3.842, 8.898, 7.48], [1.918, 12.205, 7.492], [5.766, 12.204, 7.493], [5.764, 3.321, 8.143], [1.919, 3.321, 8.143], [7.688, 6.676, 8.225], [3.842, 6.685, 8.285], [3.841, 13.333, 8.274], [7.688, 13.332, 8.281], [1.919, 9.998, 8.311], [5.764, 9.997, 8.311], [5.762, 3.304, 10.452], [1.913, 3.305, 10.452], [7.684, 6.713, 10.566], [3.838, 6.707, 10.663], [3.837, 0.015, 10.648], [7.683, 13.325, 10.661], [1.914, 10.032, 10.692], [5.763, 10.032, 10.692], [7.684, 4.444, 11.148], [3.838, 4.422, 11.173], [1.896, 7.78, 11.462], [5.781, 7.78, 11.464], [3.838, 11.137, 11.533], [7.685, 11.118, 11.559], [1.915, 1.198, 11.541], [5.758, 1.197, 11.54], [-0.007, 0.381, 13.296], [3.838, 0.337, 13.307], [3.839, 3.629, 13.365], [7.684, 3.728, 13.365], [6.405, 8.026, 13.811], [1.277, 8.021, 13.81], [3.837, 10.768, 13.961], [7.687, 10.643, 13.988], [1.912, 1.936, 14.224], [5.766, 1.934, 14.226], [3.841, 8.078, 14.703], [5.776, 12.33, 14.841], [1.902, 12.329, 14.836], [-0.004, 5.686, 15.022], [3.836, 5.535, 15.021], [1.972, 9.777, 15.795], [5.711, 9.778, 15.796], [-0.007, 3.057, 15.744], [3.838, 3.02, 15.774], [-0.008, 0.404, 16.145], [3.838, 0.448, 16.165], [5.798, 7.108, 16.268], [1.883, 7.11, 16.268], [5.757, 4.501, 16.704], [-0.006, 11.153, 16.77], [1.922, 4.502, 16.706], [3.84, 11.285, 16.77], [3.844, 8.536, 17.424], [5.77, 1.774, 17.335], [7.689, 8.506, 17.376], [1.907, 1.775, 17.327], [5.785, 12.508, 17.99], [-0.006, 5.848, 17.926], [1.894, 12.509, 17.995], [3.839, 5.846, 17.94], [5.775, 9.893, 18.613], [7.68, 3.213, 18.545], [1.918, 9.894, 18.609], [3.832, 3.212, 18.554], [5.776, 7.222, 19.133], [-0.011, 0.577, 19.123], [1.909, 7.222, 19.133], [3.839, 0.583, 19.101], [3.851, 11.244, 19.727], [5.749, 4.548, 19.672], [7.692, 11.234, 19.739], [1.913, 4.549, 19.678], [5.759, 1.927, 20.308], [0.004, 8.592, 20.318], [1.904, 1.924, 20.299], [3.846, 8.59, 20.296], [5.764, 12.627, 20.908], [7.683, 5.969, 20.893], [1.925, 12.634, 20.922], [3.836, 5.959, 20.879], [5.78, 9.974, 21.484], [-0.02, 3.344, 21.443], [1.934, 9.991, 21.471], [3.819, 3.324, 21.457], [3.822, 0.679, 22.04], [5.783, 7.335, 22.035], [7.688, 0.676, 22.039], [1.918, 7.332, 22.029]]}}], "notes_on_the_results": {"notes": ["the search could add or remove atoms at the chemical potentials given, as if from a reservoir, and the interface energy includes what that gained; had the two crystals been their only source, with pure elements left over, the same cells would give 1.33 J/m², or less if those elements reacted in turn"]}, "run_times": ["structure search with the learned potential PET-MAD, 6 runs (203 to 240 atoms): 784 to 1,475 s each on 16 vCPUs (AMD EPYC, Intel Xeon).", "r²SCAN relaxation in our DFT code, 4 runs (203 to 213 atoms): 254 to 284 s each on 16 vCPUs (AMD EPYC).", "r²SCAN single point in our DFT code (203 atoms): 394 s on 60 vCPUs (AMD EPYC).", "r²SCAN single point in our DFT code, 2 runs (211 to 213 atoms): 148 to 366 s each on 60 vCPUs (AMD EPYC, Intel Xeon).", "r²SCAN single point in our DFT code (209 atoms): 270 s on 16 vCPUs (AMD EPYC)."]}